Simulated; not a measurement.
{"formula": "RhTe2S6", "space_group": "C2/m", "property": "Bader charges", "method": {"name": "r²SCAN+rVV10, with Bader's analysis of the density", "program": "our DFT code", "known_error": "In our tests on over 100 crystals, our DFT code's and VASP's mean charges of an element differed by 0.01 e in the median, and by about 0.3 e at most, in perchlorates, where our DFT code's match a calculation with all the electrons."}, "notes": ["Sites are numbered by element in the order of the structure's list, and are given only where an element's atoms differ by 0.05 e or more.", "A Bader charge is not an oxidation state: in a salt it's usually smaller, and in an alloy it also counts how the atoms share the space.", "Our own script averages the atoms' charges, and gives any maximum of the density on a bond between two like atoms of a non-metal or metalloid to those atoms.", "Electrons between the atoms, as in an electride, count as an atom's unless the density has a maximum there.", "The values leave out spin–orbit coupling."], "values": {"mean_charges_e": {"Rh": 0.63, "Te": 1.23, "S": -0.52}, "charges_of_unlike_sites_e": {"S1": -0.53, "S2": -0.6, "S3": -0.41}, "mean_basin_volumes_Å3": {"Rh": 13.9, "Te": 19.7, "S": 25.1}}, "structure": {"cell": {"a": 11.775, "b": 3.591, "c": 10.593, "beta": 114.55}, "sites": [["Rh", "2a", 0, 0, 0], ["Te", "4i", 0.34, 0, 0.6777], ["S", "4i", 0.0175, 0, 0.7866], ["S", "4i", 0.3313, 0, 0.3835], ["S", "4i", 0.3536, 0, 0.9186]], "relaxed_in": "r²SCAN+rVV10", "starting_structure": "a calculated one from the Alexandria database"}, "ground_state": {"method": "r²SCAN+rVV10", "program": "our DFT code", "energy_above_hull_meV_per_atom": 91, "magnetic_order": "none"}, "run_times": {"this_property": ["Our DFT code, r²SCAN+rVV10 single point with Bader charges (9 atoms, 480 k-points): 12 s on 16 vCPUs (AMD EPYC)."]}}